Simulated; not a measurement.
{"formula": "NaAgPuCl5", "space_group": "C2/c", "property": "Bader charges", "method": {"name": "r²SCAN+U (U = 1 eV on Pu), with Bader's analysis of the density", "program": "our DFT code", "known_error": "In our tests on over 100 crystals, our DFT code's and VASP's mean charges of an element differed by 0.01 e in the median, and by about 0.3 e at most, in perchlorates, where our DFT code's match a calculation with all the electrons."}, "notes": ["A Bader charge is not an oxidation state: in a salt it's usually smaller, and in an alloy it also counts how the atoms share the space.", "Our own script averages the atoms' charges, and gives any maximum of the density on a bond between two like atoms of a non-metal or metalloid to those atoms.", "The values leave out spin–orbit coupling.", "The remaining notes are on the crystal's structure and ground state.", "With spin–orbit coupling a gap in r²SCAN+U is usually too narrow, so it needn't be nearer the real one than the gap without.", "r²SCAN+U can choose the wrong magnetic order, or give one to a crystal that really has none."], "caution": "The crystal's structure or ground state is in some doubt; see the notes after the results.", "values": {"mean_charges_e": {"Na": 0.9, "Ag": 0.61, "Pu": 2.07, "Cl": -0.72}, "mean_basin_volumes_Å3": {"Na": 10.7, "Ag": 23.9, "Pu": 20.6, "Cl": 34.7}}, "structure": {"cell": {"a": 7.82, "b": 12.919, "c": 9.878, "beta": 107.97}, "sites": [["Na", "4e", 0, 0.4324, 0.25], ["Ag", "4e", 0, 0.7134, 0.25], ["Pu", "4a", 0, 0, 0], ["Cl", "4e", 0, 0.0948, 0.25], ["Cl", "8f", 0.165, 0.4153, 0.953], ["Cl", "8f", 0.1837, 0.1657, 0.6416]], "relaxed_in": "r²SCAN+U (U = 1 eV on Pu)", "starting_structure": "a calculated one from the Alexandria database"}, "ground_state": {"method": "r²SCAN+U", "program": "our DFT code", "energy_above_hull_meV_per_atom": 62, "magnetic_order": "ferromagnetic", "kind_of_order_is_decided_in_this_method": false}, "notes_on_the_results": {"notes": ["The basins leave out 4% of the cell, where the density is under 0.001 electrons per bohr³.", "The remaining notes are on the crystal's structure and ground state.", "The ground state's moments on plutonium are the spins alone, without the orbital moments that spin–orbit coupling brings. The real moments on plutonium, and their order, may be quite different, or they may vanish.", "The magnetic order is undecided, since the lowest states are too close to rank with confidence."]}, "run_times": {"this_property": ["Our DFT code, r²SCAN+U single point with Bader charges (16 atoms, 96 k-points, spin-polarised): 76 s on 16 vCPUs (Intel Xeon)."]}}